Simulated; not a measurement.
{"formula": "Zr3Pd2Pt", "space_group": "P2_1/m", "property": "optical response and colour of a metal", "method": {"name": "r²SCAN", "program": "dft", "known_error": "In our tests on 21 metals, its reflectance near 633 nm missed the measured one by 4 percentage points in the median, but by 19 to 28 in copper, TiN and AuAl₂, and in an earlier test by 38 in VN."}, "notes": ["The spectrum is that of independent particles, without local fields or spin–orbit coupling. The free electrons' damping isn't calculated, but taken as 0.1 eV. The transitions between bands are smeared by 0.1 eV, and their lifetimes, which would smooth peaks and dips, are left out.", "A reflectance is a flat surface's at normal incidence, and the colour is that of its mirror reflection in daylight. They and ε are means over polarisations. The film is free-standing and has that mean ε, and the sunlight is AM1.5G. The sphere is far smaller than the wavelength, and a value for a range is a mean over photon energy. The dip is the lowest clear local minimum from 390 to 750 nm, and its place is only rough.", "The lowest plasmon is taken as the first energy at which ε₁ rises through zero with an ε₂ under 2, or under 5 if that zero is sharp. The strongest peak of energy loss can lie far higher. Over 8 eV ε₁ often grazes zero, so the plasmon can be many eV wide, and another zero could have counted. Its energy hasn't been tested against measurement."], "structure": {"cell": {"a": 5.433, "b": 4.381, "c": 9.65, "beta": 95.8}, "sites": [["Zr", "2e", 0.098, 0.25, 0.2833], ["Zr", "2e", 0.2383, 0.25, 0.9537], ["Zr", "2e", 0.3811, 0.25, 0.6187], ["Pd", "2e", 0.5961, 0.25, 0.1998], ["Pd", "2e", 0.8512, 0.25, 0.5289], ["Pt", "2e", 0.7363, 0.25, 0.862]], "relaxed_in": "r²SCAN", "starting_structure": "a guess, made by putting other elements into another crystal's structure, and relaxing or resizing it with learned potentials"}, "values": {"unscreened_plasma_energy_of_free_electrons_eV": 2.6, "least_unscreened_plasma_energy_over_polarisations_eV": 2.36, "polarisation_of_plasmon_and_onset": "in the direction in which the crystal conducts best", "lowest_plasmon_eV": 14.27, "interband_onset_eV": null, "reflectance_percent": {"450 nm": 43, "550 nm": 51, "633 nm": 56, "650 nm": 56}, "permittivity_at_633_nm": {"ε1": -2.3, "ε2": 20}, "dip_in_reflectance": {"wavelength_nm": 410, "reflectance_percent": 41}, "interband_ε2": {"0.5 eV": 74, "0.75 eV": 50, "1 eV": 37, "1.25 eV": 32, "1.5 eV": 27, "2 eV": 19, "3 eV": 12, "5 eV": 10}, "plasmonic_quality_−ε1/ε2_at_633_nm": 0.12, "colour_CIELAB": {"L*": 77, "a*": 1, "b*": 8, "C*": 8}, "sunlight_absorbed_by_an_opaque_piece_percent": 44, "daylight_through_a_10_nm_film_percent": 28, "width_of_hyperbolic_range_eV": 0.0, "absorption_of_a_small_sphere_in_water_um2_per_um3": {"400 to 700 nm": 16, "700 to 1350 nm": 5.0}, "mean_interband_ε2_from_800_to_2500_nm": 41}, "ground_state": {"method": "r²SCAN", "program": "dft", "energy_above_hull_meV_per_atom": 5, "magnetic_order": "none"}, "notes_on_the_results": {"notes": ["The free electrons' plasma energy is 2.60 eV (2.8 along a, 2.6 perpendicular to the ab plane and 2.4 along b). The plasmon is given for light polarised in the direction in which the crystal conducts best. That polarisation's ε₁ first rises through zero at 2.69 eV, but with an ε₂ of 11 that is too damped to count as a plasmon. The lowest zero that is sharp, or has little loss, is the plasmon at 14.27 eV.", "For light polarised in the direction in which the crystal conducts best, the ε₂ of the transitions between bands is already over 1 at 0.3 eV, the lowest energy that is looked at, so no onset is given. A clear window, in which it stays under 1 just above the plasmon, is looked for only where the plasmon lies under 5 eV.", "At 633 nm, by axis, ε is −6.8 + 23i at 26° from c, −1.5 + 18i at 20° from a and 1.4 + 18i along b. Depending on the polarisation, the reflectance runs from 51 to 62%, a contrast of 11 points.", "The absorption of a small sphere of it in water has no strong, clear peak between 0.5 and 5 eV, but rises to 49 μm² per μm³ by 5 eV. The sphere's plasmon needs ε₁ near −3.5 and a small ε₂.", "From 0.83 eV to 2.73 eV, ε₁ is negative for one polarisation and positive for another, and that is the widest of several such stretches. But to count as hyperbolic it has to be larger in size than ε₂ in both, and no such range is 0.05 eV wide. Within that stretch it comes nearest at 2.37 eV, where ε is −3.7 + 15i perpendicular to the ab plane and 3.4 + 14i along b."]}, "run_times": {"this_property": ["r²SCAN single point with independent-particle optics (12 atoms, 280 k-points, 140-point k-mesh for the optics, 219 bands, k·p interpolation between the k-points): 65 s on 16 vCPUs (AMD EPYC)."]}}